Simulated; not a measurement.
{"formula": "LaCoB3O7", "space_group": "Cmme", "property": "magnetic ordering temperature, exchange couplings and magnons", "method": {"name": "r²SCAN+U (U = 2.3 eV on Co) fit to collinear orders' energies, with a classical Monte Carlo", "program": "The DFT code and UppASD 6.0.2", "known_error": "On oxides and fluorides with a U it was mostly too low, and came within a quarter of the measured ordering temperature for 7 of 9 in our first test but only 1 of 11 in a second, where it gave 0.1 to 2 times the measured one, and it was far too high for a ferromagnetic iodide."}, "notes": ["The couplings are from the energies of collinear orders, with the relaxed crystal held. 16 runs were made, in cells of up to 48 atoms. The k-meshes have 24 to 54 points.", "The magnons are from linear spin-wave theory without anisotropy.", "The Curie–Weiss temperature is much rougher than an ordering temperature, and can have the wrong sign where couplings compete.", "A coupling's neighbours are the number of such pairs that an atom of its first site has, on average.", "With the same couplings, quantum spins S would have mean-field and Curie–Weiss temperatures (S + 1)/S times as large as these classical ones.", "With a U the couplings and magnons may still be too strong. Classical spins order too low, which can hide that in the temperature.", "The remaining notes are on the crystal's structure and ground state.", "In our tests on oxides, the gap in r²SCAN with a U missed measured ones by 0.5 eV on average, and was about as often too wide as too narrow.", "r²SCAN+U can choose the wrong magnetic order, or give one to a crystal that really has none."], "values": {"neel_temperature_K": 13, "mean_field_temperature_K": 18, "curie_weiss_temperature_K": -20, "model_keeps_the_order": true, "magnon_bandwidth_meV": 3.3, "fastest_magnon_speed_km_per_s": 2.3, "slowest_magnon_speed_km_per_s": 0.72, "mean_spins_with_what_they_induce_μB": {"Co": 3.0}, "chief_couplings": [{"pair": "Co–Co", "distance_Å": 4.02, "neighbours": 2, "spins": "parallel", "J_meV": -0.13}, {"pair": "Co–Co", "distance_Å": 4.65, "neighbours": 2, "spins": "opposed", "J_meV": -0.55}, {"pair": "Co–Co", "distance_Å": 5.93, "neighbours": 2, "spins": "opposed", "J_meV": -0.12}, {"pair": "Co–Co", "distance_Å": 6.15, "neighbours": 4, "spins": "opposed", "J_meV": -0.9}, {"pair": "Co–Co", "distance_Å": 7.16, "neighbours": 4, "spins": "opposed", "J_meV": 0.0}, {"pair": "Co–Co", "distance_Å": 7.53, "neighbours": 4, "spins": "parallel", "J_meV": 0.01}, {"pair": "Co–Co", "distance_Å": 8.04, "neighbours": 2, "spins": "parallel", "J_meV": -0.01}]}, "structure": {"cell": {"a": 8.038, "b": 11.854, "c": 4.652}, "sites": [["La", "4e", 0.25, 0.25, 0], ["Co", "4c", 0, 0, 0], ["B", "4b", 0.25, 0, 0.5], ["B", "8m", 0, 0.1352, 0.4601], ["O", "4g", 0, 0.25, 0.3262], ["O", "8m", 0, 0.14, 0.7624], ["O", "16o", 0.1476, 0.0764, 0.321]], "relaxed_in": "r²SCAN+U (U = 2.3 eV on Co)", "starting_structure": "a guess, made by putting other elements into another crystal's structure, and relaxing or resizing it with learned potentials"}, "ground_state": {"method": "r²SCAN+U", "program": "dft", "energy_above_hull_meV_per_atom": 0, "magnetic_order": "antiferromagnetic"}, "notes_on_the_results": {"notes": ["They are fitted to E = −Σ J e·e over pairs of unit vectors, so a positive J favours parallel spins. There are 7 couplings, out to 8.0 Å, which take in those of longer bonds. The fit misses the energies by 0.00 meV per spin, where those energies span 4.9 meV per spin.", "All of one atom's couplings add up to: Co +4.69 meV. In such a sum each counts as positive where it favours this order. In the model, parallel spins lie 4.9 meV per spin above this order, with the structure held.", "In the model this order is stable against every small turn, so no spiral, canting or other order lies lower."]}, "run_times": {"this_property": ["r²SCAN+U single point, 15 runs (spin-polarised): from 9 s (24 atoms, 54 k-points) to 21 s (48 atoms, 24 k-points) on 16 vCPUs (AMD EPYC), summing to 3.5 min.", "r²SCAN+U single point (24 atoms, 54 k-points, spin-polarised): 18 s on 4 vCPUs (AMD EPYC).", "UppASD, classical Heisenberg Monte Carlo temperature scan with the model's ground state and spin waves (4 spins and 40 couplings per cell, supercells of some thousands of spins): 25 s on 16 vCPUs (AMD EPYC).", "Together these used 64 vCPU-minutes."]}}